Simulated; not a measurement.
{"formula": "RbTl2TaBr8", "space_group": "P2/m", "property": "refractive index and optical absorption", "method": {"name": "r²SCAN+rVV10 by independent particles, moved to HSE06's gap, without excitons, local fields, phonons or spin–orbit coupling", "program": "dft", "known_error": "In our tests on 54 crystals with direct gaps over 1.2 eV, it missed the refractive index measured below the gap by 3% on average, while Abbe numbers were about a quarter too high, and absorption near the edge was often only half the measured."}, "notes": ["If p, d or f levels of Tl form a band edge, spin–orbit coupling mixes them, which can brighten a weak or forbidden transition, though not one that parity forbids, and can shrink the spread between polarisations.", "The onsets share the error of HSE06's gap. We have no test on such crystals, and in our tests on other compounds of early transition metals HSE06 was usually wider than the measured gap, mostly an edge of absorption, by 0.4 to 1.0 eV.", "In our tests on five halides of Tl or Pb, HSE06's gap with the coupling was 0.4 to 1.0 eV narrower than the measured one.", "The remaining notes are on the crystal's structure and ground state.", "The gap of a halide in r²SCAN+rVV10 is typically 25 to 35% too narrow, by our tests."], "caution": "Some of these results are doubtful; see the notes after them.", "values": {"refractive_index_at_long_wavelengths": 2.23, "electronic_permittivity": 4.97, "refractive_index_at_589_nm": 2.74, "refractive_index_at_589_nm_by_polarisation": {"nearly perpendicular to the bc plane": 2.3, "at 6° from c": 2.86, "along b": 3.1}, "birefringence_at_long_wavelengths": 0.238, "birefringence_at_589_nm": 0.801, "abbe_number": null, "onset_of_direct_absorption_at_1_per_μm_eV": 1.77, "onset_above_band_gap_eV": 0.06, "onset_of_direct_absorption_at_10_per_μm_eV": 1.97, "direct_absorption_at_589_nm_per_μm": 15, "efficiency_of_an_ideal_solar_cell_0.5_μm_thick_by_direct_absorption_percent": 26.6}, "structure": {"cell": {"a": 6.195, "b": 9.787, "c": 7.654, "beta": 114.67}, "sites": [["Rb", "1a", 0, 0, 0], ["Tl", "2k", 0, 0.2293, 0.5], ["Ta", "1b", 0, 0.5, 0], ["Br", "2m", 0.3303, 0, 0.723], ["Br", "2n", 0.2244, 0.5, 0.7952], ["Br", "4o", 0.2715, 0.3162, 0.2135]], "relaxed_in": "r²SCAN+rVV10", "starting_structure": "a calculated one from the Alexandria database"}, "ground_state": {"method": "r²SCAN+rVV10", "program": "dft", "energy_above_hull_meV_per_atom": 75, "magnetic_order": "none"}, "notes_on_the_results": {"notes": ["Every transition is moved up by 0.47 eV, which makes the least direct gap 1.75 eV, as in HSE06. The band gap in HSE06 is 1.71 eV, and without phonons nothing is absorbed between the two.", "The transition across r²SCAN+rVV10's least direct gap, at Γ, is weak: its Kane energy 2|p|²/m is 0.15 eV, as a mean over polarisations. The first transition at that point whose mean Kane energy is 1 eV or more lies 1.84 eV higher.", "Some polarisation reaches 1 per μm at 1.75 eV, and at 2.02 eV all of them do, a spread of 0.27 eV. The first polarisation lies at 5° from c and the last nearly perpendicular to the bc plane, 82° apart.", "Up to 9 eV, the mean ε₂, smoothed by 0.1 eV, has peaks of 4.5 at 2.2 eV, 3.2 at 4.0 eV, 5.6 at 6.4 eV and 3.5 at 7.8 eV.", "Light of 589 nm lies above the direct gap, so the index there is the real part of a complex one, which we haven't tested and which can change fast with the wavelength. The mean index doesn't rise from 656 nm to 486, where it is 2.86 and 1.89, so it has no Abbe number.", "Sunlight (AM1.5G) offers 22.3 mA/cm² above the band gap of 1.71 eV, of which a film 500 nm thick on a mirror, with no reflection at its front, absorbs 20.5. With only the radiative loss of a perfect absorber with that gap, a film's efficiency would be 26.6%.", "Spin–orbit coupling, which is left out, narrows the least direct gap by 0.05 eV, and may move the onsets by as much.", "The remaining notes are on the crystal's structure and ground state.", "The crystal's strongest bonds, judged by their lengths, formed layers before its relaxation, and now form a three-dimensional network."]}, "run_times": {"this_property": ["HSE06 single point with band energies (12 atoms, 40 k-points, bands at 4 k-points): 28 s on 32 vCPUs (Intel Xeon).", "r²SCAN+rVV10 single point with independent-particle optics (12 atoms, 40 k-points, 129 bands, k·p interpolation between the k-points): 2.4 min on 4 vCPUs (Intel Xeon).", "r²SCAN+rVV10 single point with independent-particle optics (12 atoms, 40 k-points, 1 k-point for the optics, 26 empty bands): 60 s on 4 vCPUs (Intel Xeon).", "Together these used 28 vCPU-minutes."]}}